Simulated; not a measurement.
{"formula": "ZrPd3In2", "space_group": "P-3m1", "property": "relaxed structure and formation energy", "method": {"name": "r²SCAN", "program": "dft", "known_error": "On alloys and other crystals with few anions or none in our tests, it missed measured formation enthalpies by 0.05 eV per atom and volumes by 1.5% on average. Its competing phases and elements may have used any of our builds. Put on one zero, their energies agreed within 0.13 meV per atom in nine of ten, but about one magnetic run in fifty ended in another state."}, "notes": ["A learned potential took the relaxation's first steps, and DFT finished it. No distortion of lower symmetry was looked for, except any that an order of spins or orbitals brings, so the crystal may be unstable against one.", "The hull is built from a list of measured and predicted phases of these elements, in the same method. Most of those were relaxed by a learned potential and then loosely by DFT, which in a few left the potential's cell as it was.", "In our tests the cohesive energies of 22 transition metals missed by 0.4 eV per atom on average, and a compound carries its elements' errors in proportion.", "The states at the Fermi level are averaged over about 0.1 eV.", "A label such as Pd1 counts that element's sites, in the structure's order.", "The formation energy is relative to ω-Zr (lower in r²SCAN than its usual form), fcc Pd (ferromagnetic in r²SCAN, unlike the real metal; the moments lower that metal by about 10 meV per Pd atom) and tetragonal In.", "Our list of phases has no other structure of this formula, so none was compared."], "structure": {"cell": {"a": 4.658, "c": 11.318}, "sites": [["Zr", "2d", "1/3", "2/3", 0.1658], ["Pd", "2c", 0, 0, 0.252], ["Pd", "2d", "1/3", "2/3", 0.4156], ["Pd", "2d", "1/3", "2/3", 0.9136], ["In", "1a", 0, 0, 0], ["In", "1b", 0, 0, 0.5], ["In", "2d", "1/3", "2/3", 0.6679]], "relaxed_in": "r²SCAN", "before_relaxation": {"source": "a calculated one from the Alexandria database", "space_group": "P-3m1", "cell": {"a": 4.687, "c": 11.465}, "sites": [["Zr", "2d", "1/3", "2/3", 0.1661], ["Pd", "2c", 0, 0, 0.2525], ["Pd", "2d", "1/3", "2/3", 0.4154], ["Pd", "2d", "1/3", "2/3", 0.917], ["In", "1a", 0, 0, 0], ["In", "1b", 0, 0, 0.5], ["In", "2d", "1/3", "2/3", 0.6702]]}}, "values": {"formation_energy_eV_per_atom": -0.677, "energy_above_hull_meV_per_atom": 22, "cohesive_energy_eV_per_atom": 4.48, "band_gap_eV": 0.0, "states_at_fermi_level_per_eV_per_atom": 0.51, "unenhanced_sommerfeld_coefficient_mJ_per_K2_per_mol_of_atoms": 1.21, "density_g_per_cm3": 10.0, "volume_Å3_per_atom": 17.72, "magnetic_order": "none", "dimensions_of_bonding": 3, "is_polar": false, "nearest_neighbours_Å": {"Pd–In": 2.78, "Zr–Pd": 2.83}, "neighbours": {"Zr": "8 Pd at 2.83 to 2.86 Å and 6 In at 3.28 Å", "Pd1": "5 In (1 at 2.81, 3 at 2.84 and 1 at 2.85 Å), 3 Zr at 2.86 Å and 6 Pd (3 at 3.26 and 3 at 3.28 Å)", "Pd2": "1 Zr at 2.83 Å, 7 In (6 at 2.85 and 1 at 2.86 Å) and 6 Pd (3 at 3.26 and 3 at 3.30 Å)", "Pd3": "4 In (1 at 2.78 and 3 at 2.86 Å), 4 Zr (3 at 2.84 and 1 at 2.85 Å) and 6 Pd (3 at 3.28 and 3 at 3.33 Å)", "In1": "8 Pd (2 at 2.85 and 6 at 2.86 Å) and 6 Zr at 3.28 Å", "In2": "8 Pd (2 at 2.81 and 6 at 2.85 Å) and 6 In at 3.29 Å", "In3": "8 Pd at 2.78 to 2.86 Å, 3 Zr at 3.28 Å and 3 In at 3.29 Å"}, "lowest_mixture_of_other_formulas": [{"formula": "Pd2ZrIn", "space_group": "Fm-3m", "share_of_atoms": 0.533, "formation_energy_eV_per_atom": -0.752, "structure_is_from": "the Materials Project"}, {"formula": "Pd2In3", "space_group": "P-3m1", "share_of_atoms": 0.333, "formation_energy_eV_per_atom": -0.556, "structure_is_from": "the Materials Project"}, {"formula": "ZrPd3", "space_group": "P6_3/mmc", "share_of_atoms": 0.133, "formation_energy_eV_per_atom": -0.847, "structure_is_from": "the Materials Project"}], "energy_above_that_mixture_meV_per_atom": 22}, "notes_on_the_results": {"notes": ["The relaxed crystal is itself among the listed phases, one from Alexandria.", "No lower state came from starting with parallel or opposed spins."]}, "run_times": {"relaxation_and_ground_state": ["The learned potential PET-MAD, first guess at the structure, which DFT may not use (12 atoms): 16 s on 4 vCPUs (AMD EPYC).", "r²SCAN single point, 10 runs: from 5 s (12 atoms, 256 k-points, light settings) to 80 s (24 atoms, 128 k-points, spin-polarised, light settings) on 4 vCPUs, summing to 4.2 min.", "r²SCAN single point (24 atoms, 128 k-points, spin-polarised, light settings): 4 s on one H100 GPU.", "r²SCAN single point (24 atoms, 128 k-points, spin-polarised, light settings): 17 s on 16 vCPUs (AMD EPYC).", "r²SCAN relaxation (12 atoms, 243 k-points, 5 steps): 38 s on 4 vCPUs (Intel Xeon Platinum 8375C).", "r²SCAN single point with band energies (12 atoms, 243 k-points, bands at 139 k-points): 35 s on 4 vCPUs (Intel Xeon 6975P-C).", "Together these used 27 vCPU-minutes and 4 s of an H100."]}}